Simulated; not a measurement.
{"defect": "interstitial O", "place": "5.8 Å into the amorphous Al₂O₃ from interface 1, the upper cation-terminated (001) face of In₀.₅Ga₀.₅As under Al₂O₃", "stack": "Al₂O₃ on cation-terminated In₀.₅Ga₀.₅As(001)", "series": ["interstitial O in a stack of Al₂O₃ on cation-terminated In₀.₅Ga₀.₅As(001), by its depth at interface 2, the lower cation-terminated (001) face of In₀.₅Ga₀.₅As under Al₂O₃"], "model": "The clean cell has 262 atoms and is 11.8 × 11.7 Å in the plane. It repeats 19 Å of In₀.₅Ga₀.₅As and 13 Å of amorphous Al₂O₃, with no vacuum. The cell is a periodic stack of 19 Å of In₀.₅Ga₀.₅As(001), at its own r²SCAN lattice in the plane, and 13 Å of amorphous Al₂O₃, of about 3.2 g/cm³. The alloy is ordered, with In and Ga in alternate planes that are normal to the interface. The channel's two faces have 19 In–O, 14 Ga–O and 2 Ga–H bonds. The film has just enough oxygen to close every shell. The learned potentials NEP89 and PET-MAD melted the film and cooled it over about 140 ps, with restraints that kept the faces' chosen bonds, the layers and a small dipole, and kept it from crystallising. It was chosen from several such quenches for a clean gap and a weak field in the channel, in r²SCAN. r²SCAN made and undid 12 defects in it, to let it settle, and relaxed its atoms and its period. A real interface has many local structures, and this is only one model. The disorder of so small a cell leaves a built-in field of about 0.5 V/nm in the film, in HSE06, which shifts its levels with depth.", "method": "Plane-wave PAW DFT in our DFT code, with waves that fade out about a cutoff of 510 eV and end at 561, the one k-point (¼, ¼, ¼) and 0.01 eV of Gaussian smearing. The meta-GGA r²SCAN and the screened hybrid HSE06 each relaxed all the atoms, at a fixed lattice. The learned potential PET-MAD, which knows no charge, relaxed 78 starts near this site and proposed 28 forms. Rough neutral single points, and then the relaxed states' orbitals, suggested which charges could be stable with the Fermi level between about -1.6 and 2.5 eV on HSE06's scale below. No charge past ±4 was tried, nor past ±2 in a cell that differs from the clean one only by an O atom or an added H. r²SCAN relaxed the likeliest forms, and some that were built by rule, with the charge 0, −1 or −2. In each charge that it held, it also relaxed any new form among the lowest two that another learned potential found from those forms and 32 or more distortions. That search had two rounds, whose starts and forms are counted together, repeats included. The second had more and other distortions, and handed up to twice as many forms to r²SCAN. HSE06 relaxed the lowest of them and further starts, with the charge 0, −1 or −2. Each charge's lowest state was then solved again, in every functional, with a free spin and a search for lower electronic states. A charge counts only if it stays at the defect. Its periodic images are removed by this study's own solution of Komsa and Pasquarello's model, with a Gaussian charge and a fitted dipole between layers of calculated permittivity, lined up at the far atoms. As a check, HSE06 relaxed each state again in a cell of twice the area, without that search. A layer's band edges are calculated apart, in the same functional on a k-mesh, and lined up by the potential at its inner atoms. They are the bulk material's, and lack a thin layer's confinement, though a monolayer's are those of the lone sheet. A crystal's have r²SCAN's shift from spin–orbit coupling, which nothing else has, and a glass's lie in the tails of its bands. No energy has vibrations or temperature.", "known_errors": "Against 10 measured levels of dangling bonds at Si and SiC under SiO₂, HSE06 was 0.58 eV off on average (28% of the gap). That failed our check, as it did no better between like cases than predicting no change. On Si its +1/0 levels were on average 0.31 eV too low (28%), and its 0/−1 levels 0.13 eV too high (12%). On SiC those of a C adatom over a second-layer C, which may not be the measured centre, were 2.01 eV too high (62%). Against 46 measured levels of main-group defects in bulk crystals, placed in the middle of such stacks' channels, HSE06 gave a value for 43, and was 0.13 eV off on average (7% of the gap). That missed our marks, but beat predicting no change between like cases. Against 24 measured levels of transition metals placed likewise, HSE06 was 0.18 eV off on average (13% of the gap). That passed our check. Against 9 measured levels in insulators, which are less surely assigned, HSE06 gave a value for 7, and was 0.54 eV off on average (8% of the insulator's calculated gap), mostly too low. That missed our marks, but beat predicting no change between like cases. Against 36 measured valence offsets at insulators, HSE06 was 0.73 eV off on average (36% of their size), mostly too low. That missed our marks, but beat predicting no change between like cases. HSE06's isotropic hyperfine couplings were a median of 22% from 9 measured ones. That missed our marks, but beat predicting no change between like cases. This stack's HSE06 barrier for holes from In₀.₅Ga₀.₅As into amorphous Al₂O₃, as a mean over its interfaces, is 0.50 eV (19%) under one laboratory's measurement. This stack's HSE06 barrier for electrons from the valence edge of In₀.₅Ga₀.₅As into amorphous Al₂O₃, as a mean over its interfaces, is 0.08 eV (2%) under the median of 2 laboratories' measurements. A 4×4 k-mesh moved r²SCAN's formation energies of seven defects by up to 0.03 eV (about 1%) in a stack on Si that is 12 Å wide, and a Si vacancy's by 0.18 eV (about 5%) in one of 11 Å. The search for forms had one round unless the method says two, and it can miss a lower one, above all in a glass. After one round, a harder search put some charge over 0.1 eV lower in r²SCAN in 18 of 70 random defects, by 0.55 eV on average (19% of those formation energies) and up to 1.3. After two, a third round did so in 8 of 50 others, by 0.47 eV on average (23% of those formation energies) and up to 1.0. A state with fewer than two unpaired electrons had our DFT code's light search for lower electronic states, and its standard one lowered none of 180 such states. In 139 defects, VASP's r²SCAN levels on the same structures differed by 0.02 eV on average (0.8% of the first layer's HSE06 gap).", "notes": ["In HSE06's charge −2 the stack has rebonded well beyond the defect, and an atom over 5 Å away has moved by over 1 Å. Its energy and levels include that rearrangement.", "A cell of twice the area moves HSE06's energy of charge −2 by +0.22 eV, so the values aren't converged to better than that.", "The defect may have further levels in its own layer's wider gap, since a charge whose orbital lies in the bands of In₀.₅Ga₀.₅As can't be kept on it here.", "At a level outside the gap of In₀.₅Ga₀.₅As, one of the two charges would in time give its carrier to those bands. It stays at the defect here, since this thin cell's gap is wider or its own atoms hold it."], "conventions": "Edges, levels and orbitals count from each functional's own valence edge of In₀.₅Ga₀.₅As, where that layer comes nearest to the defect. A formation energy has the Fermi level there, and exchanges atoms with O₂ molecules. Atoms keep their numbers in the clean stack. The near atoms' places count from the defect's centre, with z across the layers. Each is at its periodic image nearest that, so a bond may cross the cell's edge. An IAO charge is an atom's charge in our DFT code's intrinsic atomic orbitals. A distortion includes any shift of whole layers against each other, which so small a cell can exaggerate.", "band_edges_eV": {"HSE06": {"In₀.₅Ga₀.₅As": {"valence": 0.0, "conduction": 0.52}, "amorphous Al₂O₃": {"valence": -2.11, "conduction": 3.33}}, "HISS": {"In₀.₅Ga₀.₅As": {"valence": 0.0, "conduction": 0.84}, "amorphous Al₂O₃": {"valence": -2.61, "conduction": 3.9}}, "TASK": {"In₀.₅Ga₀.₅As": {"valence": 0.0, "conduction": 0.83}, "amorphous Al₂O₃": {"valence": -1.63, "conduction": 4.48}}, "r²SCAN": {"In₀.₅Ga₀.₅As": {"valence": 0.0, "conduction": 0.19}, "amorphous Al₂O₃": {"valence": -1.5, "conduction": 2.88}}, "G₀W₀ from HSE06, in the bulk crystal, on HSE06's scale, with no like correction to the defect's levels": {"known_error": "G₀W₀'s edges aren't shown to be better than the hybrids'. It has no vertex terms or vibrations, its gap of Si is 1.41 eV, or 26% over the 1.12 measured at room temperature, and a start from r²SCAN made seven crystals' gaps 6 to 15% narrower.", "In₀.₅Ga₀.₅As": {"valence": -0.53, "conduction": 0.14}}}, "lowest held charges as the Fermi level rises through the gap of In₀.₅Ga₀.₅As": {"HSE06": ["−2"], "HISS": ["−2"], "TASK": ["−2"], "r²SCAN": ["−2"]}, "charge_transition_levels": [{"charges": "0/−2", "eV": {"HSE06": -0.86, "HISS": -0.75, "TASK": -1.42, "r²SCAN": -1.18}, "against In₀.₅Ga₀.₅As": {"under the valence edge": ["HSE06", "HISS", "TASK", "r²SCAN"]}, "in_HSE06": {"both_charges_can_be_the_lowest": true, "mass_weighted_distortion_angstrom_root_u": 17.3, "note": "The two charges differ in their bonds, so the distortion and any relaxation energy include that rebonding, which may have a barrier.", "from the edges of In₀.₅Ga₀.₅As, eV": {"over_valence": -0.86, "under_conduction": 1.38}, "from the edges of amorphous Al₂O₃, eV": {"over_valence": 1.25, "under_conduction": 4.19}, "eV in a cell of twice the area": -0.76}}], "charge_states": [{"charge": "0", "formation_energy_eV": {"HSE06": 1.19, "HISS": 1.14, "r²SCAN": 1.11}, "in_HSE06": {"net_spin_moment_mu_B": 0, "atoms": [{"atom": "O263", "bonds_angstrom": {"O230": 1.445, "Al138": 1.9, "Al199": 2.198}, "bond_angles_degrees": [101.0, 106.1, 131.9], "iao_charge": -0.44}, {"atom": "Al138", "bonds_angstrom": {"O217": 1.739, "O149": 1.779, "O139": 1.834, "O263": 1.9, "O167": 1.986}, "iao_charge": 1.32, "iao_charge_in_the_clean_stack": 1.34}, {"atom": "O230", "bonds_angstrom": {"O263": 1.445, "Al195": 1.768, "Al222": 1.914}, "bond_angles_degrees": [104.4, 110.2, 132.5], "iao_charge": -0.45, "iao_charge_in_the_clean_stack": -0.9}], "new_bonds_angstrom": {"Al138–O263": 1.9, "Al199–O263": 2.2, "Al222–O228": 2.07, "O230–O263": 1.45}, "broken_bonds_angstrom": {"Al138–O230": 2.6}, "largest_move_of_a_host_atom_angstrom": {"within 5 Å": 0.73, "beyond": 0.21}, "included_correction_for_periodic_images_eV": 0.0, "near_atoms_angstrom": {"O263": [0.0, 0.0, 0.0], "O230": [1.27, -0.21, 0.66], "Al138": [0.57, 0.67, -1.68], "Al199": [-1.35, 0.82, 1.53], "Al195": [2.16, 1.29, 0.38], "O217": [-1.09, 0.8, -2.18], "O212": [-2.48, 0.77, 0.1], "O139": [1.23, 2.16, -0.83], "O198": [-0.48, -0.42, 2.54], "Al222": [1.03, -1.3, 2.21], "Al245": [-2.41, -0.14, -1.45], "O149": [2.02, -0.23, -2.19], "O243": [-0.53, 2.47, 1.73], "O255": [1.16, -2.75, 1.15], "O211": [-2.05, -1.6, -2.5], "O164": [3.65, 0.71, -0.29], "O185": [2.64, 2.06, 1.83], "O167": [0.97, 1.74, -3.31]}}, "change of HSE06's formation energy in a cell of twice the area, eV": 0.01, "higher_forms_without_the_electronic_search": {"HSE06": [{"eV_higher": 0.15, "net_spin_moment_mu_B": 0, "new_bonds_angstrom": {"Al138–O263": 1.87, "O139–Al244": 1.93, "Al199–O263": 2.29, "Al222–O228": 2.02, "O230–O263": 1.44}, "broken_bonds_angstrom": {"O132–Al244": 3.03, "Al138–O230": 2.61, "O205–Al244": 2.91}}], "r²SCAN": [{"eV_higher": 0.13, "net_spin_moment_mu_B": 0, "new_bonds_angstrom": {"Al138–O263": 1.88, "O139–Al244": 1.93, "Al199–O263": 2.27, "Al222–O228": 2.02, "O230–O263": 1.47}, "broken_bonds_angstrom": {"O132–Al244": 3.03, "Al138–O230": 2.62, "O165–Al213": 2.6, "O205–Al244": 2.91}}, {"eV_higher": 0.55, "net_spin_moment_mu_B": 0, "new_bonds_angstrom": {"Al218–O263": 1.86, "O255–O263": 1.53}}, {"eV_higher": 0.83, "net_spin_moment_mu_B": 0, "new_bonds_angstrom": {"Al208–O263": 1.89, "Al218–O263": 1.82, "Al220–O228": 2.03, "O255–O263": 1.5}, "broken_bonds_angstrom": {"Al208–O255": 2.81}}, {"eV_higher": 1.13, "net_spin_moment_mu_B": 0, "new_bonds_angstrom": {"Al208–O263": 1.89, "Al222–O263": 1.86, "O255–O263": 1.49}, "broken_bonds_angstrom": {"Al208–O255": 3.02}}]}}, {"charge": "−2", "formation_energy_eV": {"HSE06": -0.53, "HISS": -0.35, "r²SCAN": -1.24}, "in_HSE06": {"net_spin_moment_mu_B": 0, "atoms": [{"atom": "O263", "bonds_angstrom": {"Al222": 1.736, "Al166": 1.848, "Al245": 1.921}, "bond_angles_degrees": [110.6, 117.3, 128.9], "iao_charge": -0.91}, {"atom": "O189", "bonds_angstrom": {"Al152": 1.775, "Al174": 1.793, "Al170": 1.91}, "bond_angles_degrees": [97.3, 98.7, 125.6], "iao_charge": -0.91, "iao_charge_in_the_clean_stack": -0.9}, {"atom": "Al208", "bonds_angstrom": {"O250": 1.76, "O240": 1.775, "O255": 1.791, "O204": 1.81}, "bond_angles_degrees": [95.5, 97.3, 108.2, 114.8, 119.2, 119.7], "iao_charge": 1.35, "iao_charge_in_the_clean_stack": 1.31}, {"atom": "O204", "bonds_angstrom": {"Al237": 1.771, "Al208": 1.81, "Al152": 2.006}, "bond_angles_degrees": [113.4, 121.1, 122.2], "iao_charge": -0.89, "iao_charge_in_the_clean_stack": -0.88}, {"atom": "Al247", "bonds_angstrom": {"O186": 1.747, "O232": 1.786, "O239": 1.818, "O259": 1.876}, "bond_angles_degrees": [93.0, 96.8, 112.3, 116.0, 119.1, 120.9], "iao_charge": 1.37, "iao_charge_in_the_clean_stack": 1.33}, {"atom": "O215", "bonds_angstrom": {"Al242": 1.76, "Al190": 1.826, "Al220": 1.96}, "bond_angles_degrees": [95.9, 96.5, 137.4], "iao_charge": -0.91, "iao_charge_in_the_clean_stack": -0.89}, {"atom": "Al222", "bonds_angstrom": {"O263": 1.736, "O230": 1.737, "O198": 1.766, "O255": 1.78}, "bond_angles_degrees": [100.9, 104.0, 104.4, 106.2, 108.8, 129.8], "iao_charge": 1.37, "iao_charge_in_the_clean_stack": 1.36}], "new_bonds_angstrom": {"Al152–O204": 2.01, "Al166–O263": 1.85, "Al170–O189": 1.91, "O215–Al220": 1.96, "Al222–O263": 1.74, "Al245–O263": 1.92}, "broken_bonds_angstrom": {"O189–Al208": 2.53, "O204–Al247": 3.41, "O215–Al222": 3.35}, "largest_move_of_a_host_atom_angstrom": {"within 5 Å": 1.03, "beyond": 1.1}, "included_correction_for_periodic_images_eV": 0.25, "near_atoms_angstrom": {"O230": [1.0, -0.17, 0.0], "Al222": [0.08, -1.26, 1.0], "Al138": [0.78, 0.53, -1.7], "O263": [-1.36, -1.56, 0.08], "O217": [-0.91, 0.54, -2.07], "O198": [-0.43, -0.18, 2.29], "Al195": [2.11, 1.12, 0.37], "Al199": [-1.49, 1.14, 1.64], "Al245": [-2.26, -0.41, -1.17], "O212": [-2.41, 0.92, 0.14], "O139": [1.35, 2.09, -0.88], "O255": [1.03, -2.77, 1.08], "O149": [2.16, -0.37, -2.41], "O243": [-0.6, 2.7, 1.73], "O164": [3.63, 0.55, -0.3], "O185": [2.57, 1.95, 1.8], "O211": [-2.14, -1.7, -2.57], "Al166": [-2.51, -2.86, 0.71], "O215": [1.95, -0.18, 3.56], "O250": [3.26, -2.38, -0.69], "Al190": [0.21, 0.0, 4.11], "Al208": [2.76, -3.16, 0.8], "Al242": [3.31, 0.88, 3.21], "O240": [3.38, -2.56, 2.36], "O189": [1.97, -4.67, -1.07], "Al174": [3.2, -3.71, -1.95], "O186": [-3.77, -3.69, 1.84], "O204": [3.2, -4.89, 1.09], "Al220": [2.65, -0.85, 5.26], "Al152": [2.28, 5.58, -0.16], "Al170": [1.13, -5.44, -2.6], "O239": [5.71, -2.88, 0.92], "Al247": [-5.27, -4.42, 1.33], "Al237": [3.89, -5.44, 2.62], "O259": [-5.29, -5.84, 0.1], "O232": [5.71, -5.37, 2.58]}}, "change of HSE06's formation energy in a cell of twice the area, eV": 0.22, "higher_forms_without_the_electronic_search": {"r²SCAN": [{"eV_higher": 0.54, "net_spin_moment_mu_B": 0, "new_bonds_angstrom": {"O146–Al245": 2.11, "Al166–O263": 1.88, "O215–Al220": 1.96, "Al222–O263": 1.75, "Al245–O263": 1.93}, "broken_bonds_angstrom": {"O165–Al213": 2.65, "O215–Al222": 3.38}}, {"eV_higher": 1.17, "net_spin_moment_mu_B": 0, "new_bonds_angstrom": {"Al138–O263": 1.99, "Al152–O204": 2.03, "Al170–O189": 1.93, "O215–Al220": 1.97, "Al222–O263": 1.76, "Al245–O263": 1.85}, "broken_bonds_angstrom": {"Al138–O167": 2.89, "O189–Al208": 2.49, "O204–Al247": 3.27, "O215–Al222": 3.27}}]}}], "to_add_to_HSE06's_formation_energies_eV": {"with O from amorphous Al₂O₃ that is in equilibrium with the element Al": 5.0}, "charges_tried_and_not_held": {"HSE06": {"−1": "a hole lay in the stack's own filled states, wholly or in part"}, "r²SCAN": {"−1": "a hole lay in the stack's own filled states, wholly or in part"}}, "agreement_of_the_functionals": {"formation_energies_of_one_sign": "2 of 2"}, "run_times": ["r²SCAN relaxation in our DFT code, 18 runs (262 to 263 atoms): 149 to 751 s each on 16 vCPUs (AMD EPYC, AMD EPYC 9755, Intel Xeon).", "search of the defect's forms with the learned potential PET-MAD, 2 runs (263 atoms): 516 to 584 s each on 16 vCPUs (AMD EPYC).", "r²SCAN single point with a search for lower states in our DFT code, 3 runs (262 to 263 atoms): 114 to 210 s each on 32 vCPUs (AMD EPYC, Intel Xeon).", "r²SCAN rough single points on the proposed forms in our DFT code, 5 runs (263 atoms): 137 to 266 s each on 16 vCPUs (AMD EPYC, Intel Xeon).", "relaxations with a learned potential, and not DFT, 4 runs (263 atoms): 10 to 21 s each on one shared H100.", "HSE06 relaxation in our DFT code, 5 runs (262 to 263 atoms): 315 to 771 s each on 32 vCPUs (AMD EPYC, AMD EPYC 9755, Intel Xeon).", "HSE06 single point with a search for lower states in our DFT code (262 atoms): 55 s on one H200.", "HSE06 single point with a search for lower states in our DFT code, 2 runs (263 atoms): 55 to 58 s each on one H100.", "HISS single point with a search for lower states in our DFT code, 3 runs (262 to 263 atoms): 72 to 74 s each on one H100.", "TASK single point with a search for lower states in our DFT code, 2 runs (263 atoms): 15 to 16 s each on one H100.", "TASK single point with a search for lower states in our DFT code (262 atoms): 143 s on 32 vCPUs (AMD EPYC).", "r²SCAN relaxation in our DFT code (262 atoms): 19 s on one H100.", "HSE06 relaxation in our DFT code (524 atoms): 81 s on one H200.", "HSE06 relaxation in our DFT code, 2 runs (525 atoms): 62 to 67 s each on one H100."]}